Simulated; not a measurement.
{"series": "A metal's adatom takes a ligand from the terrace and desorbs (the metal and its face: Ta on Ta(110); the element that it takes: F; the atoms of that element that it already has: 2; the atoms of that element on the cell's terrace: 4)", "what_changes": "its other ligands, which are O atoms", "about": "These values are gathered from the members' own records, and the series may have further members that aren't given here. A pair of members is compared in the methods that have both. The methods disagree on it if two put it in opposite orders, each by more than any stated margin, and it's otherwise too close to tell if one is within that margin. Signs are counted likewise. A percentage is null where the mean size is within the margin. Agreement between methods doesn't show that they're right.", "quantities": [{"quantity": "the barrier to the ligand's uptake, from the lowest earlier minimum, in eV", "methods_and_checks": ["Plane-wave PAW DFT on slabs in the DFT code, with no zero-point terms. A learned potential proposed the structures, r²SCAN+rVV10 converged them, and any other method is a single point on those. This sort of step hasn't been checked against measurements. In a related check of 14 measured bonds of H, O, Cl and I atoms to metals, r²SCAN+rVV10 overbound by a mean 12% (28% in the four with a halogen), where RPBE erred by 5%. RPBE has no dispersion term, so can put a state that dispersion binds, as it does a large adsorbed molecule, far too high. The methods' agreement is therefore also counted without it. Each member's path starts from just one arrangement. So a difference of several tenths of an eV, or as much as a barrier itself, may only reflect the side from which the ligand comes, or a missed path."], "members": [{"member": "0", "note": "Its own record lists a doubt. It counts from a form of the surface 0.10 eV below the prepared one. The barrier counts from before a move of 2.5 Å to the path's start, whose own saddle wasn't located. Its path ends 0.30 eV above the lowest adsorbed product found. ", "r²SCAN+rVV10": 1.15, "rev-vdW-DF2": 1.06, "RPBE": 1.05}, {"member": "1", "note": "Its own record lists a doubt. It counts from a form of the surface 0.41 eV below the prepared one. Its path ends 0.37 eV above the lowest adsorbed product found.", "r²SCAN+rVV10": 0.88, "rev-vdW-DF2": 0.75, "RPBE": 0.69}], "agreement": {"margin": 0.03, "all methods but RPBE": {"on_each_member's_sign": {"agree": 2, "disagree": 0}, "on_each_pair's_order": {"agree": 1, "disagree": 0}}, "all methods": {"on_each_member's_sign": {"agree": 2, "disagree": 0}, "on_each_pair's_order": {"agree": 1, "disagree": 0}}, "rev-vdW-DF2 against r²SCAN+rVV10": {"on_each_member's_sign": {"agree": 2, "disagree": 0}, "on_each_pair's_order": {"agree": 1, "disagree": 0}, "mean_difference": -0.11, "mean_absolute_difference_as_percent_of_the_mean_size": 10.8, "mean_absolute_difference_in_changes_between_members_as_percent_of_their_mean_size": 14.8}, "RPBE against r²SCAN+rVV10": {"on_each_member's_sign": {"agree": 2, "disagree": 0}, "on_each_pair's_order": {"agree": 1, "disagree": 0}, "mean_difference": -0.145, "mean_absolute_difference_as_percent_of_the_mean_size": 14.3, "mean_absolute_difference_in_changes_between_members_as_percent_of_their_mean_size": 33.3}}}, {"quantity": "the reaction energy of the ligand's uptake, to the lowest adsorbed product found, in eV", "methods_and_checks": ["Plane-wave PAW DFT on slabs in the DFT code, with no zero-point terms. A learned potential proposed the structures, r²SCAN+rVV10 converged them, and any other method is a single point on those. This sort of step hasn't been checked against measurements. In a related check of 14 measured bonds of H, O, Cl and I atoms to metals, r²SCAN+rVV10 overbound by a mean 12% (28% in the four with a halogen), where RPBE erred by 5%. RPBE has no dispersion term, so can put a state that dispersion binds, as it does a large adsorbed molecule, far too high. The methods' agreement is therefore also counted without it."], "members": [{"member": "0", "note": "Its own record lists a doubt. It counts from a form of the surface 0.10 eV below the prepared one.", "r²SCAN+rVV10": 0.78, "rev-vdW-DF2": 0.61, "RPBE": 0.37}, {"member": "1", "note": "Its own record lists a doubt. It counts from a form of the surface 0.41 eV below the prepared one.", "r²SCAN+rVV10": 0.47, "rev-vdW-DF2": 0.3, "RPBE": 0.31}], "agreement": {"margin": 0.03, "all methods but RPBE": {"on_each_member's_sign": {"agree": 2, "disagree": 0}, "on_each_pair's_order": {"agree": 1, "disagree": 0}}, "all methods": {"on_each_member's_sign": {"agree": 2, "disagree": 0}, "on_each_pair's_order": {"agree": 1, "disagree": 0}}, "rev-vdW-DF2 against r²SCAN+rVV10": {"on_each_member's_sign": {"agree": 2, "disagree": 0}, "on_each_pair's_order": {"agree": 1, "disagree": 0}, "mean_difference": -0.17, "mean_absolute_difference_as_percent_of_the_mean_size": 27.2, "mean_absolute_difference_in_changes_between_members_as_percent_of_their_mean_size": 0.0}, "RPBE against r²SCAN+rVV10": {"on_each_member's_sign": {"agree": 2, "disagree": 0}, "on_each_pair's_order": {"agree": 1, "disagree": 0}, "mean_difference": -0.285, "mean_absolute_difference_as_percent_of_the_mean_size": 45.6, "mean_absolute_difference_in_changes_between_members_as_percent_of_their_mean_size": 80.6}}}, {"quantity": "the desorption energy of the lowest adsorbed product found, in eV", "methods_and_checks": ["Plane-wave PAW DFT on slabs in the DFT code, with no zero-point terms. A learned potential proposed the structures, r²SCAN+rVV10 converged them, and any other method is a single point on those. This sort of step hasn't been checked against measurements. In a related check of 14 measured bonds of H, O, Cl and I atoms to metals, r²SCAN+rVV10 overbound by a mean 12% (28% in the four with a halogen), where RPBE erred by 5%. RPBE has no dispersion term, so can put a state that dispersion binds, as it does a large adsorbed molecule, far too high. The methods' agreement is therefore also counted without it."], "members": [{"member": "0", "note": "Its own record lists a doubt.", "r²SCAN+rVV10": 3.97, "rev-vdW-DF2": 3.47, "RPBE": 2.58}, {"member": "1", "note": "Its own record lists a doubt.", "r²SCAN+rVV10": 3.86, "rev-vdW-DF2": 3.23, "RPBE": 2.01}], "agreement": {"margin": 0.03, "all methods but RPBE": {"on_each_member's_sign": {"agree": 2, "disagree": 0}, "on_each_pair's_order": {"agree": 1, "disagree": 0}}, "all methods": {"on_each_member's_sign": {"agree": 2, "disagree": 0}, "on_each_pair's_order": {"agree": 1, "disagree": 0}}, "rev-vdW-DF2 against r²SCAN+rVV10": {"on_each_member's_sign": {"agree": 2, "disagree": 0}, "on_each_pair's_order": {"agree": 1, "disagree": 0}, "mean_difference": -0.565, "mean_absolute_difference_as_percent_of_the_mean_size": 14.4, "mean_absolute_difference_in_changes_between_members_as_percent_of_their_mean_size": 118.2}, "RPBE against r²SCAN+rVV10": {"on_each_member's_sign": {"agree": 2, "disagree": 0}, "on_each_pair's_order": {"agree": 1, "disagree": 0}, "mean_difference": -1.62, "mean_absolute_difference_as_percent_of_the_mean_size": 41.4, "mean_absolute_difference_in_changes_between_members_as_percent_of_their_mean_size": 418.2}}}, {"quantity": "the reaction energy, to the product in the gas, in eV", "methods_and_checks": ["Plane-wave PAW DFT on slabs in the DFT code, with no zero-point terms. A learned potential proposed the structures, r²SCAN+rVV10 converged them, and any other method is a single point on those. This sort of step hasn't been checked against measurements. In a related check of 14 measured bonds of H, O, Cl and I atoms to metals, r²SCAN+rVV10 overbound by a mean 12% (28% in the four with a halogen), where RPBE erred by 5%. RPBE has no dispersion term, so can put a state that dispersion binds, as it does a large adsorbed molecule, far too high. The methods' agreement is therefore also counted without it."], "members": [{"member": "0", "note": "Its own record lists a doubt. It counts from a form of the surface 0.10 eV below the prepared one.", "r²SCAN+rVV10": 4.75, "rev-vdW-DF2": 4.08, "RPBE": 2.95}, {"member": "1", "note": "Its own record lists a doubt. It counts from a form of the surface 0.41 eV below the prepared one.", "r²SCAN+rVV10": 4.33, "rev-vdW-DF2": 3.53, "RPBE": 2.32}], "agreement": {"margin": 0.03, "all methods but RPBE": {"on_each_member's_sign": {"agree": 2, "disagree": 0}, "on_each_pair's_order": {"agree": 1, "disagree": 0}}, "all methods": {"on_each_member's_sign": {"agree": 2, "disagree": 0}, "on_each_pair's_order": {"agree": 1, "disagree": 0}}, "rev-vdW-DF2 against r²SCAN+rVV10": {"on_each_member's_sign": {"agree": 2, "disagree": 0}, "on_each_pair's_order": {"agree": 1, "disagree": 0}, "mean_difference": -0.735, "mean_absolute_difference_as_percent_of_the_mean_size": 16.2, "mean_absolute_difference_in_changes_between_members_as_percent_of_their_mean_size": 31.0}, "RPBE against r²SCAN+rVV10": {"on_each_member's_sign": {"agree": 2, "disagree": 0}, "on_each_pair's_order": {"agree": 1, "disagree": 0}, "mean_difference": -1.91, "mean_absolute_difference_as_percent_of_the_mean_size": 42.0, "mean_absolute_difference_in_changes_between_members_as_percent_of_their_mean_size": 50.0}}}]}